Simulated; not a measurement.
{"material": "amorphous Hf₄₁Ti₃₅Y₂₄ oxide", "family": "amorphous high-κ oxides", "design": {"base": "Hf", "second": "Ti", "second_percent": 35, "third": "Y", "third_percent": 24, "fourth": null, "fourth_percent": 0, "nitrogen": 0}, "nominal_atomic_percent": {"Hf": 14.24, "O": 65.28, "Ti": 12.15, "Y": 8.33}, "method": "One cell of this glass, which learned potentials quenched from the melt and DFT then relaxed. One cell's values scatter about the glass's. Springs kept the hot anions from pairing. So fast a quench leaves more disorder than a real glass has, and the composition may really crystallise or unmix. VASP then calculated the cells in r²SCAN+rVV10 at one k-point, without spin. A cell counts as relaxed if no force is over 0.15 eV/Å. A learned potential proposes how the ions follow a strain or a field, and directions in which it slides are pinned. That can leave one cell's modulus a fifth too high. The moduli are Voigt's averages, an upper bound. Neighbours are counted within 1.32 times the cation's usual distance to its three nearest anions, and their means are over the cations. The mean bond length averages each kind of bond's median. The formation energy is from the elements' crystals and molecules, whose runs had their own cutoff and k-meshes, with no correction. The electrons' responses are plain r²SCAN's. The spectrum is of independent electrons on a finer mesh, with the empty bands raised by HSE06's shift. Tauc's line is fitted where α is 30,000 to 200,000 per cm, and no gap is given where it ends well below the cells' lowest transitions. The index is at 633 nm, from ε∞ in a finite field, with that spectrum's dispersion.", "check_against_measurements": {"summary": "Against measurements on dense films and bulk glasses of oxides and oxynitrides, this method's mean error, and its root-mean-square error in a change, were: density 1% low and 5% (45 cases); Young's modulus 18% low and 21% (29 cases); index 1% high and 3% (34 cases); dielectric constant κ 3% low and 37% (76 cases); Tauc gap 13% low and 23% (31 cases, and 1 with no value). Over amorphous materials of all sorts, they were 1% high and 2% for 50 bond lengths, and 1% high and 13% for 53 coordination numbers. No formation energy or thermal conductivity was compared.", "properties": {"density": {"bar": "met", "least_change_taken_as_resolved": "12%"}, "Young's modulus": {"bar": "missed, with an error in a change of 21% (23% among films), against a bar of 11% and 64% for predicting no change", "least_change_taken_as_resolved": "26%"}, "refractive index": {"bar": "missed, with an error in a change of 4.1% among films, against a bar of 3.5% and 19% for predicting no change", "least_change_taken_as_resolved": "7%"}, "dielectric constant κ": {"bar": "missed, with an error in a change of 37% (45% among films), against a bar of 15% and 90% for predicting no change", "least_change_taken_as_resolved": "57%"}, "Tauc gap": {"bar": "missed, with an error in a change of 23%, against a bar of 9% and 39% for predicting no change", "least_change_taken_as_resolved": "26%"}, "mean bond length": {"bar": "missed, with an error in a change of 2.7% among films, against a bar of 2% and 22% for predicting no change", "least_change_taken_as_resolved": "4%"}, "mean coordination number": {"bar": "missed, with an error in a change of 13% (15% among films), against a bar of 10% and 69% for predicting no change", "least_change_taken_as_resolved": "17%"}}}, "atoms_in_the_cell": {"Hf": 14, "O": 64, "Ti": 12, "Y": 8}, "density_g_per_cm3": 6.615, "youngs_modulus_gpa": 118.524, "mean_coordination": 6.059, "mean_bond_length_angstrom": 2.098, "formation_energy_ev_per_atom": -3.622, "static_dielectric_constant": 25.347, "refractive_index": 2.16, "tauc_gap_ev": 4.329, "bulk_modulus_gpa": 122.505, "shear_modulus_gpa": 44.267, "electronic_dielectric_constant": 4.481, "hse06_gap_between_levels_at_gamma_ev": 4.006, "failures": [], "structure_from_the_learned_potential": {"cubic_cell_side_angstrom": 10.674, "positions_angstrom": {"Hf": [[0.259, 7.298, 8.698], [4.069, 7.26, 5.278], [7.804, 5.695, 7.071], [1.269, 4.603, 9.885], [10.592, 3.433, 7.051], [2.424, 2.44, 4.628], [9.414, 8.282, 5.563], [0.871, 5.726, 3.607], [1.178, 2.146, 1.284], [6.351, 3.339, 10.001], [9.834, 0.518, 5.883], [5.951, 9.009, 2.883], [9.04, 4.704, 0.816], [6.889, 2.723, 2.51]], "O": [[3.804, 3.877, 4.398], [6.063, 4.4, 8.133], [6.951, 4.657, 5.571], [4.496, 7.486, 9.36], [7.504, 9.857, 8.408], [4.98, 2.129, 8.781], [4.395, 8.696, 6.649], [8.543, 3.949, 2.961], [2.705, 10.394, 7.414], [2.408, 3.713, 0.572], [2.499, 9.239, 9.994], [2.046, 3.69, 6.321], [9.986, 6.089, 10.131], [5.963, 4.514, 2.511], [5.016, 5.128, 10.542], [10.578, 3.533, 0.355], [7.829, 6.3, 1.634], [1.077, 3.524, 3.178], [7.966, 6.972, 5.418], [9.441, 7.157, 7.358], [6.455, 6.964, 7.927], [10.382, 8.954, 9.739], [1.634, 0.137, 1.805], [1.084, 2.949, 8.639], [7.215, 7.961, 10.397], [0.471, 0.912, 10.324], [5.267, 7.437, 1.541], [2.563, 6.109, 2.49], [10.528, 9.538, 6.695], [3.174, 4.703, 8.622], [2.225, 0.353, 4.633], [3.025, 1.222, 10.578], [10.251, 5.887, 2.129], [0.716, 5.344, 7.83], [0.977, 8.397, 1.441], [10.273, 4.543, 5.015], [7.387, 1.619, 9.381], [9.714, 1.547, 7.567], [5.041, 9.972, 8.89], [8.946, 4.229, 7.683], [7.844, 2.994, 0.728], [10.086, 10.088, 3.996], [1.802, 6.515, 10.069], [6.428, 1.311, 6.636], [0.101, 7.522, 4.294], [3.771, 1.613, 6.074], [0.382, 2.09, 5.338], [3.202, 8.8, 4.406], [4.287, 5.775, 6.717], [8.103, 10.042, 5.542], [8.619, 1.774, 4.625], [5.361, 2.332, 1.047], [7.93, 8.775, 2.725], [5.608, 7.341, 4.065], [7.485, 5.085, 10.153], [4.612, 10.019, 1.714], [10.073, 1.693, 2.433], [7.166, 0.569, 2.763], [9.389, 10.167, 1.015], [2.114, 7.573, 7.681], [2.258, 6.214, 5.234], [6.008, 2.267, 4.284], [3.086, 2.061, 2.58], [5.397, 10.229, 4.572]], "Ti": [[8.975, 0.079, 2.64], [3.305, 8.833, 8.272], [3.609, 10.377, 5.645], [1.063, 9.916, 0.24], [6.182, 0.723, 8.354], [2.346, 5.378, 6.9], [9.906, 3.034, 3.922], [6.833, 0.71, 4.935], [6.338, 8.511, 8.885], [4.763, 5.67, 8.627], [4.014, 1.015, 1.33], [6.413, 6.423, 0.487]], "Y": [[2.853, 1.718, 8.433], [5.289, 3.396, 6.064], [9.405, 7.86, 1.06], [1.363, 9.319, 3.441], [3.823, 4.278, 2.212], [3.098, 7.499, 0.726], [7.302, 5.818, 3.758], [9.237, 0.344, 9.384]]}}, "structure_relaxed_by_dft": {"cubic_cell_side_angstrom": 10.647, "positions_angstrom": {"Hf": [[0.261, 7.281, 8.664], [4.07, 7.231, 5.265], [7.783, 5.673, 7.068], [1.255, 4.592, 9.859], [10.569, 3.421, 7.026], [2.414, 2.43, 4.604], [9.374, 8.261, 5.551], [0.867, 5.702, 3.614], [1.168, 2.147, 1.289], [6.335, 3.326, 9.969], [9.801, 0.513, 5.871], [5.938, 8.985, 2.875], [9.017, 4.703, 0.809], [6.875, 2.711, 2.493]], "O": [[3.793, 3.88, 4.373], [6.059, 4.385, 8.112], [6.94, 4.636, 5.555], [4.469, 7.469, 9.326], [7.481, 9.833, 8.34], [4.965, 2.137, 8.768], [4.409, 8.665, 6.641], [8.527, 3.932, 2.945], [2.705, 10.367, 7.383], [2.401, 3.708, 0.569], [2.498, 9.224, 9.954], [2.038, 3.669, 6.298], [9.964, 6.078, 10.108], [5.964, 4.505, 2.501], [5.0, 5.11, 10.51], [10.551, 3.527, 0.365], [7.816, 6.301, 1.62], [1.07, 3.515, 3.166], [7.929, 6.957, 5.417], [9.406, 7.117, 7.341], [6.425, 6.931, 7.928], [10.36, 8.925, 9.722], [1.626, 0.142, 1.804], [1.082, 2.936, 8.622], [7.195, 7.976, 10.367], [0.457, 0.916, 10.303], [5.259, 7.421, 1.536], [2.561, 6.106, 2.49], [10.469, 9.512, 6.726], [3.161, 4.69, 8.595], [2.227, 0.354, 4.606], [2.997, 1.221, 10.557], [10.222, 5.878, 2.133], [0.713, 5.329, 7.81], [0.989, 8.375, 1.432], [10.252, 4.528, 5.004], [7.357, 1.583, 9.385], [9.685, 1.55, 7.548], [5.027, 9.954, 8.89], [8.931, 4.212, 7.68], [7.828, 2.993, 0.713], [10.073, 10.057, 4.003], [1.796, 6.508, 10.038], [6.428, 1.332, 6.629], [0.098, 7.5, 4.286], [3.771, 1.608, 6.053], [0.383, 2.071, 5.319], [3.2, 8.771, 4.405], [4.286, 5.742, 6.693], [8.072, 10.012, 5.512], [8.581, 1.782, 4.628], [5.343, 2.334, 1.043], [7.928, 8.755, 2.74], [5.612, 7.328, 4.057], [7.462, 5.09, 10.118], [4.584, 9.986, 1.717], [10.046, 1.675, 2.444], [7.135, 0.556, 2.748], [9.365, 10.141, 1.01], [2.105, 7.559, 7.648], [2.254, 6.199, 5.223], [5.985, 2.265, 4.263], [3.069, 2.062, 2.569], [5.38, 10.203, 4.562]], "Ti": [[8.932, 0.034, 2.639], [3.298, 8.803, 8.253], [3.606, 10.345, 5.632], [1.072, 9.903, 0.238], [6.156, 0.725, 8.337], [2.341, 5.358, 6.88], [9.871, 3.003, 3.903], [6.801, 0.721, 4.932], [6.321, 8.504, 8.848], [4.755, 5.659, 8.611], [4.0, 1.015, 1.329], [6.407, 6.424, 0.471]], "Y": [[2.846, 1.722, 8.4], [5.264, 3.406, 6.046], [9.411, 7.834, 1.05], [1.366, 9.285, 3.432], [3.827, 4.28, 2.188], [3.088, 7.485, 0.735], [7.31, 5.797, 3.747], [9.219, 0.325, 9.341]]}}, "run_times": ["melt and quench on the learned potential PET-MAD-S 1.6 (with VASP's single points, to correct its pressure), 6 runs (98 atoms): 5,180 to 10,062 s each on 4 vCPUs (AMD EPYC, Intel Xeon).", "r²SCAN+rVV10 relaxation in VASP, 6 runs (98 atoms): 507 to 2,456 s each on 16 vCPUs (AMD EPYC).", "r²SCAN response to a field in VASP, 4 runs (98 atoms): 1,861 to 2,604 s each on 16 vCPUs (AMD EPYC).", "r²SCAN+rVV10 force constants in VASP, 4 runs (98 atoms): 598 to 1,762 s each on 16 vCPUs (Intel Xeon).", "r²SCAN+rVV10 elastic constants in VASP, 6 runs (98 atoms): 936 to 4,528 s each on 16 vCPUs (AMD EPYC, Intel Xeon).", "HSE06 levels in VASP, 4 runs (98 atoms): 244 to 344 s each on 16 vCPUs (AMD EPYC, Intel Xeon).", "r²SCAN optical spectrum in VASP, 4 runs (98 atoms): 552 to 1,391 s each on 16 vCPUs (AMD EPYC, Intel Xeon)."]}